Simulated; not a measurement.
{"material": "amorphous SiO₂/largely crystalline HfO₂ with an oxide layer of 75% V and 25% Sn", "family": "dipole layers between amorphous silica and largely crystalline hafnia", "design": {"dopant": "Sn", "codopant": "V", "share": 75}, "added_cations_1e14_per_cm2": {"Sn": 1.81, "V": 5.44}, "method": "Learned potentials made this structure. NEP89 quenched the two films, and PET-MAD relaxed them, and then, with every mass set to 25 u, melted the middle of the stack at 5000 K, held it at 3200 K for 4.5 ps, cooled it to 1400 K in 9 ps and then to 100 K, and relaxed it. r²SCAN at 500 eV (PAW, Γ point, dipole correction) then relaxed it for up to 12 steps, towards 0.12 eV/Å. Atoms tagged 0 stayed where the potentials put them, and those tagged 2 moved as one body. The undoped stacks' and crystalline oxides' values were calculated beforehand in the DFT code, with the same PAW files. A threshold shift is the vacuum step of a blank, which is the same stack with a layer of HfO₂, less this stack's.", "check_against_measurements": "This method missed its check: for six elements, differences between mean shifts were 0.32 V off, where 0.25 was allowed and predicting no change gives 0.44. That supports a large change's direction, and not its size. The other quantities are unchecked. No measured shift was compared for Sn. No measured shift was compared for V.", "limits": "There is no silicon channel, gate metal or fixed charge, and the layer was put at the interface by hand. The potentials have no explicit long-range electrostatics. PET-MAD's energies favour large dipoles more than r²SCAN's do, so it probably exaggerates differences between layers. The slab's free faces can set its gap. The melt's height is fixed by an assumed volume for each oxide, which the added thickness mostly repeats.", "note": "This is one small glass. Its step scatters from glass to glass by 0.6 to 1.2 V, depending on the layer, so only the mean of many is a prediction. A state's shares are as the DFT code divides it among the atoms, and another division would give other shares.", "zero_of_the_shifts": "The blank only adds HfO₂ to HfO₂, which should shift nothing, yet its vacuum step lies 0.26 ± 0.05 V from that of the stack with no layer, for an unknown cause. So the zero of these shifts is unsure by about that much, and those from the blank were mostly more negative than the measured ones. This layer's mean shift is negative from the blank and positive from the stack with no layer, so the calculation doesn't show which way it moves a threshold.", "threshold_shift_of_all_cells_V": {"mean": -0.144, "standard_error": 0.078, "cells": 119, "mean_from_the_stack_with_no_layer": 0.134}, "r2SCAN": {"vacuum_step_hafnia_less_silica_eV": -1.47, "slab_gap_eV": 1.874, "highest_filled_state_shares": {"O": 0.95, "Si": 0.0, "Hf": 0.05, "V": 0.0, "Sn": 0.0}, "lowest_empty_state_shares": {"O": 0.23, "Si": 0.01, "Hf": 0.01, "V": 0.74, "Sn": 0.01}, "threshold_shift_V": -0.453, "largest_force_left_eV_per_angstrom": 0.088, "dopants": {"Sn": {"effective_coordination_number": 4.74, "oxygen_bond_angstrom": 2.011, "share_of_its_oxygens_on_Si": 0.22, "share_of_its_oxygens_on_Hf": 0.56}, "V": {"effective_coordination_number": 3.75, "oxygen_bond_angstrom": 1.726, "share_of_its_oxygens_on_Si": 0.04, "share_of_its_oxygens_on_Hf": 0.7}}, "Si_O_Si_bridges": 46, "oxygens_on_one_Si": 4, "O_O_bonds": 0}, "structure_from_the_learned_potentials": {"cell_angstrom": [10.5, 10.5, 30.0], "elements": "O O O O O Si O Si O O O O Si O Si O Si O Si O O O O Si O Si Si Si O Si O O O Si O Si Si O Si Si O O Si O O Si O Si O O O O O O O Si Si O O O O Si O O O O O O Si O O Si O O O O Hf O Hf Hf Hf Hf O O O O O O O Hf O O O O O O Hf O Hf Hf O O O O O O Hf O O O O Hf O Hf O O O Hf O Hf O O O O Hf O O O O O Hf Hf Hf O O Hf Hf O O Hf O Hf Hf Hf V V O O O O V Sn O O O O O O O O V O Sn O O O V O V O O", "tags": "111010001010100110011111111010010001111111010010001100111010000001000010112111222221212221211121221211112122112121212222221122122212111112112112111111111111111111111111111", "positions_angstrom": [[3.401, 3.531, 12.07], [2.449, 7.736, 9.963], [5.59, 5.073, 11.871], [7.817, 4.798, 8.05], [6.177, 0.488, 17.069], [1.522, 1.25, 6.299], [5.402, 3.393, 7.793], [4.64, 0.647, 6.43], [5.688, 10.042, 13.396], [2.52, 8.545, 5.479], [4.055, 4.618, 9.831], [1.077, 5.396, 6.78], [4.853, 10.333, 9.388], [9.558, 6.74, 8.011], [8.636, 4.002, 6.894], [9.527, 0.762, 9.108], [2.885, 7.752, 11.534], [3.071, 0.876, 6.185], [10.462, 2.067, 8.653], [4.007, 8.87, 11.844], [1.656, 8.211, 12.47], [7.633, 7.023, 9.522], [2.272, 2.708, 14.309], [9.426, 5.284, 11.749], [9.323, 1.287, 11.572], [0.094, 8.238, 12.121], [4.588, 10.349, 12.231], [1.106, 8.886, 6.196], [8.025, 5.527, 12.475], [4.436, 5.568, 5.798], [0.708, 10.421, 5.736], [0.354, 2.84, 9.991], [4.964, 9.688, 5.797], [10.241, 6.297, 6.592], [1.336, 2.779, 5.694], [6.978, 8.314, 10.244], [4.056, 4.852, 11.428], [5.741, 8.95, 9.404], [2.661, 2.299, 12.812], [9.267, 0.007, 10.53], [3.286, 6.217, 11.852], [9.277, 5.013, 10.164], [2.011, 4.146, 6.326], [10.358, 9.349, 10.958], [1.316, 8.785, 7.823], [4.153, 4.334, 8.278], [3.511, 0.906, 12.798], [5.995, 3.208, 6.269], [0.04, 7.7, 5.814], [4.352, 5.691, 7.419], [10.068, 3.888, 12.278], [10.232, 6.686, 11.823], [7.597, 3.036, 6.163], [9.241, 5.176, 5.924], [3.223, 10.121, 9.416], [10.445, 2.486, 11.531], [6.57, 6.208, 12.471], [9.753, 3.099, 7.635], [6.531, 7.646, 11.671], [5.626, 4.54, 5.404], [3.855, 8.33, 7.718], [4.02, 8.399, 6.088], [4.667, 7.1, 5.352], [5.421, 1.825, 5.665], [1.115, 1.322, 7.844], [5.182, 0.509, 10.841], [2.792, 3.655, 7.679], [5.012, 0.698, 8.015], [2.661, 8.774, 8.74], [3.067, 4.83, 5.284], [1.28, 1.855, 12.127], [8.626, 5.834, 8.98], [7.904, 5.097, 19.153], [0.418, 2.566, 19.396], [2.248, 2.047, 24.715], [3.026, 7.575, 17.437], [4.199, 9.119, 20.64], [5.808, 0.294, 20.997], [7.497, 8.445, 24.288], [2.246, 5.859, 23.192], [0.497, 8.446, 24.29], [0.498, 3.195, 24.29], [7.498, 6.972, 22.9], [9.417, 0.411, 21.03], [0.496, 9.697, 22.705], [3.814, 0.225, 19.242], [0.498, 1.724, 22.9], [5.748, 7.3, 24.714], [0.498, 4.446, 22.707], [7.309, 9.205, 20.643], [9.245, 9.739, 24.661], [4.389, 2.682, 19.801], [2.166, 5.689, 21.042], [2.24, 8.397, 20.63], [9.246, 2.047, 24.714], [0.735, 0.164, 18.72], [3.998, 8.445, 24.291], [7.496, 1.722, 22.9], [5.622, 1.166, 19.106], [5.746, 5.858, 23.192], [0.996, 8.434, 15.527], [2.271, 3.215, 20.932], [5.9, 4.961, 20.927], [5.831, 8.142, 21.304], [2.247, 7.298, 24.716], [5.685, 9.112, 18.942], [5.746, 0.609, 23.189], [9.247, 7.298, 24.715], [9.221, 1.578, 17.528], [0.396, 8.004, 18.994], [3.995, 4.445, 22.709], [0.505, 9.482, 20.552], [7.496, 9.696, 22.704], [2.05, 6.811, 19.26], [3.995, 9.695, 22.706], [9.116, 3.265, 20.98], [2.244, 9.74, 24.664], [2.246, 0.61, 23.19], [0.497, 6.973, 22.901], [9.247, 0.61, 23.189], [5.747, 2.049, 24.714], [5.746, 4.49, 24.666], [9.765, 8.719, 13.442], [9.216, 5.664, 21.119], [7.497, 3.194, 24.29], [3.997, 1.723, 22.901], [7.678, 0.134, 19.079], [3.997, 6.971, 22.904], [7.495, 4.446, 22.707], [2.244, 4.49, 24.667], [9.025, 1.754, 19.639], [9.247, 5.859, 23.191], [7.379, 9.356, 17.348], [7.114, 2.677, 19.817], [4.102, 7.067, 19.777], [2.39, 1.733, 19.552], [3.89, 4.461, 20.599], [9.246, 4.488, 24.663], [1.977, 0.436, 21.073], [2.796, 1.619, 15.826], [5.747, 9.74, 24.663], [0.466, 4.187, 20.633], [9.293, 6.794, 19.441], [3.997, 3.194, 24.291], [6.082, 1.94, 16.03], [4.227, 4.199, 17.453], [7.757, 9.015, 15.237], [7.763, 7.802, 18.581], [0.4, 5.497, 19.079], [5.808, 8.265, 16.497], [9.525, 8.407, 15.146], [5.068, 7.334, 18.077], [3.075, 10.109, 16.205], [9.463, 9.447, 16.86], [9.179, 8.338, 20.794], [6.168, 6.608, 13.978], [3.661, 4.448, 16.001], [0.799, 0.951, 15.937], [2.856, 2.419, 17.597], [9.347, 6.87, 15.394], [7.542, 4.287, 20.555], [5.56, 2.886, 17.472], [5.809, 8.432, 14.501], [5.446, 5.464, 17.644], [3.117, 4.92, 18.705], [3.729, 8.038, 14.699], [2.651, 8.508, 15.914], [7.375, 2.356, 15.214], [10.38, 0.422, 17.211], [4.693, 1.75, 15.084], [7.91, 9.625, 10.507]]}, "structure_after_r2SCAN": {"cell_angstrom": [10.5, 10.5, 30.0], "elements": "O O O O O Si O Si O O O O Si O Si O Si O Si O O O O Si O Si Si Si O Si O O O Si O Si Si O Si Si O O Si O O Si O Si O O O O O O O Si Si O O O O Si O O O O O O Si O O Si O O O O Hf O Hf Hf Hf Hf O O O O O O O Hf O O O O O O Hf O Hf Hf O O O O O O Hf O O O O Hf O Hf O O O Hf O Hf O O O O Hf O O O O O Hf Hf Hf O O Hf Hf O O Hf O Hf Hf Hf V V O O O O V Sn O O O O O O O O V O Sn O O O V O V O O", "tags": "111010001010100110011111111010010001111111010010001100111010000001000010112111222221212221211121221211112122112121212222221122122212111112112112111111111111111111111111111", "positions_angstrom": [[3.549, 3.586, 12.076], [2.476, 7.769, 9.993], [5.68, 5.183, 11.937], [7.817, 4.798, 8.05], [6.416, 0.924, 17.235], [1.522, 1.25, 6.299], [5.402, 3.393, 7.793], [4.64, 0.647, 6.43], [5.816, 10.127, 13.372], [2.52, 8.545, 5.479], [4.138, 4.658, 9.835], [1.077, 5.396, 6.78], [4.86, 10.35, 9.396], [9.558, 6.74, 8.011], [8.636, 4.002, 6.894], [9.552, 0.77, 9.147], [2.951, 7.805, 11.555], [3.071, 0.876, 6.185], [10.462, 2.067, 8.653], [4.056, 8.941, 11.874], [1.733, 8.223, 12.525], [7.634, 7.043, 9.5], [2.433, 2.88, 14.328], [9.46, 5.336, 11.79], [9.427, 1.313, 11.618], [0.164, 8.266, 12.213], [4.665, 10.415, 12.253], [1.106, 8.886, 6.196], [8.097, 5.607, 12.584], [4.436, 5.568, 5.798], [0.708, 10.421, 5.736], [0.382, 2.852, 9.984], [4.964, 9.688, 5.797], [10.241, 6.297, 6.592], [1.336, 2.779, 5.694], [7.026, 8.346, 10.242], [4.168, 4.92, 11.434], [5.768, 8.98, 9.427], [2.785, 2.388, 12.846], [9.324, 0.029, 10.582], [3.381, 6.276, 11.853], [9.249, 5.062, 10.21], [2.011, 4.146, 6.326], [10.403, 9.377, 11.052], [1.316, 8.785, 7.823], [4.153, 4.334, 8.278], [3.626, 0.99, 12.867], [5.995, 3.208, 6.269], [0.04, 7.7, 5.814], [4.352, 5.691, 7.419], [10.123, 3.935, 12.277], [10.282, 6.73, 11.868], [7.597, 3.036, 6.163], [9.241, 5.176, 5.924], [3.232, 10.123, 9.414], [10.53, 2.532, 11.545], [6.652, 6.322, 12.553], [9.753, 3.099, 7.635], [6.632, 7.714, 11.694], [5.626, 4.54, 5.404], [3.855, 8.33, 7.718], [4.02, 8.399, 6.088], [4.667, 7.1, 5.352], [5.421, 1.825, 5.665], [1.115, 1.322, 7.844], [5.195, 0.56, 10.832], [2.792, 3.655, 7.679], [5.012, 0.698, 8.015], [2.661, 8.774, 8.74], [3.067, 4.83, 5.284], [1.393, 1.972, 12.155], [8.626, 5.834, 8.98], [8.125, 5.545, 19.351], [0.645, 3.007, 19.621], [2.48, 2.507, 24.917], [3.199, 8.03, 17.61], [4.454, 9.567, 20.832], [6.04, 0.738, 21.175], [7.729, 8.904, 24.49], [2.478, 6.318, 23.395], [0.729, 8.905, 24.493], [0.729, 3.654, 24.492], [7.73, 7.431, 23.102], [9.603, 0.84, 21.227], [0.728, 10.156, 22.908], [4.065, 0.688, 19.454], [0.73, 2.183, 23.102], [5.98, 7.759, 24.916], [0.73, 4.906, 22.91], [7.578, 9.68, 20.842], [9.477, 10.198, 24.863], [4.619, 3.173, 19.946], [2.39, 6.145, 21.241], [2.487, 8.861, 20.813], [9.478, 2.507, 24.916], [0.892, 0.59, 18.914], [4.23, 8.904, 24.493], [7.728, 2.182, 23.102], [5.866, 1.638, 19.286], [5.978, 6.318, 23.394], [1.177, 8.873, 15.659], [2.517, 3.676, 21.129], [6.138, 5.402, 21.12], [6.091, 8.598, 21.464], [2.479, 7.758, 24.918], [5.881, 9.511, 19.06], [5.978, 1.069, 23.392], [9.479, 7.757, 24.918], [9.443, 2.064, 17.729], [0.618, 8.46, 19.206], [4.227, 4.904, 22.911], [0.739, 9.932, 20.759], [7.728, 10.155, 22.906], [2.26, 7.261, 19.461], [4.227, 10.154, 22.909], [9.339, 3.699, 21.185], [2.476, 10.199, 24.866], [2.478, 1.069, 23.393], [0.729, 7.432, 23.103], [9.479, 1.069, 23.391], [5.979, 2.508, 24.917], [5.978, 4.95, 24.868], [9.9, 8.749, 13.576], [9.421, 6.094, 21.318], [7.729, 3.654, 24.493], [4.229, 2.182, 23.103], [7.884, 0.57, 19.249], [4.228, 7.43, 23.106], [7.727, 4.905, 22.909], [2.476, 4.949, 24.869], [9.242, 2.194, 19.834], [9.479, 6.318, 23.393], [7.555, 9.752, 17.494], [7.342, 3.113, 20.01], [4.322, 7.469, 19.971], [2.623, 2.195, 19.752], [4.124, 4.936, 20.79], [9.478, 4.947, 24.866], [2.188, 0.899, 21.263], [3.008, 2.038, 15.977], [5.979, 10.2, 24.865], [0.694, 4.629, 20.841], [9.517, 7.252, 19.651], [4.229, 3.653, 24.494], [6.273, 2.357, 16.183], [4.378, 4.588, 17.63], [7.931, 9.328, 15.346], [8.032, 8.279, 18.776], [0.619, 5.949, 19.298], [6.01, 8.616, 16.636], [9.718, 8.741, 15.324], [5.23, 7.749, 18.24], [3.28, 10.524, 16.318], [9.615, 9.929, 16.958], [9.42, 8.768, 21.028], [6.276, 6.808, 14.051], [3.775, 4.749, 16.168], [1.017, 1.397, 16.157], [3.055, 2.812, 17.782], [9.557, 7.258, 15.81], [7.79, 4.745, 20.764], [5.755, 3.318, 17.613], [6.017, 8.643, 14.626], [5.58, 5.888, 17.756], [3.299, 5.345, 18.879], [3.914, 8.369, 14.887], [2.834, 8.921, 16.061], [7.563, 2.779, 15.367], [10.56, 0.871, 17.397], [4.906, 2.097, 15.216], [7.967, 9.652, 10.51]]}, "run_times": ["melt and quench of 2 cells with the learned potential PET-MAD, 64 runs (171 atoms): 2,137 to 6,844 s each on 4 vCPUs (AMD EPYC, Intel Xeon).", "r²SCAN relaxation, 128 runs (171 atoms): 112 to 1,856 s each on 16 vCPUs (AMD EPYC, Intel Xeon).", "HSE06 single point, 4 runs (171 atoms): 634 to 1,281 s each on 16 vCPUs (AMD EPYC, Intel Xeon)."]}